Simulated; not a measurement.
{"formula": "C", "space_group": "P6_3/mmc", "property": "surface energy and work function", "of": {"face": "(0 0 0 1)", "termination": "C, with C at 3.34 Å beneath it as cut"}, "method": {"name": "r²SCAN+rVV10 on a slab", "program": "dft", "known_error": "In our r²SCAN tests, work functions were 0.2 eV too low on average and up to 0.7 (37 faces of 16 crystals), and five elements' mean surface energies within 21% of measurement; compounds' are untested."}, "notes": ["The surface stress is rough: in our test on one face of a metal, it went from 0.8 to 1.9 N/m with the mesh and the thickness.", "Layers, chains or molecules can stay where the learned potential left them, with forces under the limit, so the outer atoms' moves are unsure.", "The cut breaks no bond between nearest neighbours.", "The slab is bare and stoichiometric. A learned potential (PET-OMat) chose its cut and starting positions, from which r²SCAN+rVV10 relaxed it. A reconstruction may have been missed, and no other thickness was tried."], "caution": "The crystal's structure or ground state is in some doubt; see the notes after the results.", "values": {"surface_energy_J_per_m2": 0.21, "cleavage_energy_meV_per_A2": 26.0, "work_function_eV": 4.33, "tensile_surface_stress_averaged_over_directions_N_per_m": 0.0, "outer_atoms_move_out_from_slab_middle_A": {"C": 0.02}}, "measured": ["The measured work function is 4.5 ± 0.1 eV, on the (0001) face, for a surface cleaved in ultrahigh vacuum, at room temperature, by ultraviolet photoemission spectroscopy, on highly ordered pyrolytic graphite (Kowalczyk et al., ACS Applied Materials & Interfaces, 2022).", "A measured value depends on the face, and on how clean and flat the surface was.", "Measured: surface energy 0.11 J/m² (graphite, (0001) face, basal plane, approximate).", "Measured: work function 4.56 eV (graphite (HOPG), (0001) face, UPS secondary electron cut-off)."], "structure": {"cell": {"a": 2.455, "c": 6.679}, "sites": [["C", "2b", 0, 0, 0.25], ["C", "2c", "1/3", "2/3", 0.25]], "relaxed_in": "r²SCAN+rVV10", "starting_structure": "a measured one from the Crystallography Open Database", "slab": {"atoms": 8, "thickness_A": 13.4, "surface_cell": {"a": 2.46, "b": 2.46, "gamma": 120.0}}}, "ground_state": {"method": "r²SCAN+rVV10", "program": "dft", "energy_above_hull_meV_per_atom": 0, "magnetic_order": "none"}, "notes_on_the_results": {"notes": ["The remaining notes are on the crystal's structure and ground state.", "The ground state's bands, in r²SCAN+rVV10, touch or overlap only slightly, and that functional can close a real gap."]}, "run_times": {"this_property": ["The learned potential PET-OMat, first guess at the structure, which DFT may not use (4 atoms): 10 s on 4 vCPUs (Intel Xeon).", "The learned potential PET-OMat, screening and relaxations of candidate slabs (at most 112 atoms, 12 faces): 4.7 min on 16 vCPUs (AMD EPYC).", "r²SCAN+rVV10 relaxation in a fixed cell (8 atoms, 225 k-points, cell with vacuum, 5 steps): 45 s on 4 vCPUs (Intel Xeon).", "r²SCAN+rVV10 single point, 2 runs: 4 s (4 atoms, 4,840 k-points) and 7 s (8 atoms, 484 k-points, cell with vacuum) on 4 vCPUs (AMD EPYC).", "r²SCAN+rVV10 single point with band energies (8 atoms, 484 k-points, bands at 32 k-points, cell with vacuum): 10 s on 4 vCPUs (AMD EPYC).", "Together these used 80 vCPU-minutes."]}}